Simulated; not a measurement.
{"material": "amorphous SiO₂/largely crystalline HfO₂ with an oxide layer of 75% Sn and 25% La", "family": "dipole layers between amorphous silica and largely crystalline hafnia", "design": {"dopant": "Sn", "codopant": "La", "share": 25}, "added_cations_1e14_per_cm2": {"La": 1.81, "Sn": 5.44}, "method": "Learned potentials made this structure. NEP89 quenched the two films, and PET-MAD relaxed them, and then, with every mass set to 25 u, melted the middle of the stack at 5000 K, held it at 3200 K for 4.5 ps, cooled it to 1400 K in 9 ps and then to 100 K, and relaxed it. r²SCAN at 500 eV (PAW, Γ point, dipole correction) then relaxed it for up to 12 steps, towards 0.12 eV/Å. Atoms tagged 0 stayed where the potentials put them, and those tagged 2 moved as one body. The undoped stacks' and crystalline oxides' values were calculated beforehand in the DFT code, with the same PAW files. A threshold shift is the vacuum step of a blank, which is the same stack with a layer of HfO₂, less this stack's.", "check_against_measurements": "This method missed its check: for six elements, differences between mean shifts were 0.32 V off, where 0.25 was allowed and predicting no change gives 0.44. That supports a large change's direction, and not its size. The other quantities are unchecked. No measured shift was compared for Sn.", "limits": "There is no silicon channel, gate metal or fixed charge, and the layer was put at the interface by hand. The potentials have no explicit long-range electrostatics. PET-MAD's energies favour large dipoles more than r²SCAN's do, so it probably exaggerates differences between layers. The slab's free faces can set its gap. The melt's height is fixed by an assumed volume for each oxide, which the added thickness mostly repeats.", "note": "This is one small glass. Its step scatters from glass to glass by 0.6 to 1.2 V, depending on the layer, so only the mean of many is a prediction. A state's shares are as the DFT code divides it among the atoms, and another division would give other shares.", "zero_of_the_shifts": "The blank only adds HfO₂ to HfO₂, which should shift nothing, yet its vacuum step lies 0.26 ± 0.05 V from that of the stack with no layer, for an unknown cause. So the zero of these shifts is unsure by about that much, and those from the blank were mostly more negative than the measured ones. This layer's mean shift is negative from the blank and positive from the stack with no layer, so the calculation doesn't show which way it moves a threshold.", "threshold_shift_of_all_cells_V": {"mean": -0.218, "standard_error": 0.074, "cells": 124, "mean_from_the_stack_with_no_layer": 0.048}, "r2SCAN": {"vacuum_step_hafnia_less_silica_eV": -2.024, "slab_gap_eV": 2.494, "highest_filled_state_shares": {"O": 0.95, "Si": 0.03, "Hf": 0.02, "Sn": 0.0, "La": 0.0}, "lowest_empty_state_shares": {"O": 0.58, "Si": 0.02, "Hf": 0.04, "Sn": 0.34, "La": 0.01}, "threshold_shift_V": 0.379, "largest_force_left_eV_per_angstrom": 0.323, "dopants": {"La": {"effective_coordination_number": 4.36, "oxygen_bond_angstrom": 2.361, "share_of_its_oxygens_on_Si": 0.22, "share_of_its_oxygens_on_Hf": 0.67}, "Sn": {"effective_coordination_number": 5.01, "oxygen_bond_angstrom": 2.049, "share_of_its_oxygens_on_Si": 0.42, "share_of_its_oxygens_on_Hf": 0.5}}, "Si_O_Si_bridges": 41, "oxygens_on_one_Si": 14, "O_O_bonds": 0}, "structure_from_the_learned_potentials": {"cell_angstrom": [10.5, 10.5, 30.0], "elements": "O O O O O O Si Si Si O O O Si O Si Si Si Si O O O O O Si O O O Si O O Si O O O Si O O O Si O O Si O O O O O Si Si O Si O O O O O Si O O Si O Si O Si Si Si O O Si O O O O Hf Hf O Hf Hf O O Hf O O O Hf O O O O O O O Hf O Hf O O O O O Hf Hf O O O Hf Hf Hf O Hf O Hf O O O Hf O Hf O O O O O Hf O O O O O Hf O O Hf O Hf O O O Hf O O Hf Hf O Sn O O O Sn La Sn O Sn Sn O O O O O Sn O O O O O La O", "tags": "11001100000011010001100001110101101101101100000100001011100001010101011112222112122221212122212121222122211211112112121221211112221211111111221211111111111111111111111", "positions_angstrom": [[0.896, 9.709, 16.239], [2.86, 5.14, 10.434], [2.245, 6.961, 6.228], [9.739, 0.756, 5.442], [0.85, 1.16, 11.324], [7.423, 10.228, 10.131], [4.377, 3.445, 7.01], [8.325, 4.834, 6.79], [2.793, 5.748, 7.157], [3.972, 4.904, 6.378], [1.731, 2.239, 9.08], [9.006, 8.667, 5.77], [5.204, 10.14, 12.55], [3.445, 7.671, 10.815], [6.05, 4.673, 9.018], [7.841, 0.22, 11.63], [5.438, 9.182, 6.846], [8.047, 7.608, 6.567], [8.058, 1.578, 7.213], [2.182, 3.199, 11.772], [0.675, 5.317, 12.108], [2.16, 9.079, 7.979], [0.265, 2.458, 7.018], [9.608, 6.411, 8.801], [4.755, 3.789, 8.57], [6.949, 3.852, 10.11], [7.358, 5.534, 14.457], [0.407, 10.13, 11.486], [3.973, 8.956, 6.171], [8.62, 4.255, 12.111], [6.451, 1.424, 7.09], [7.695, 1.838, 11.736], [4.062, 3.176, 14.832], [10.213, 9.863, 7.649], [9.891, 4.775, 11.27], [10.442, 3.511, 10.4], [1.187, 9.284, 5.571], [5.426, 5.963, 9.818], [2.249, 4.83, 11.896], [9.506, 5.06, 7.903], [9.404, 6.01, 10.336], [2.672, 2.952, 15.748], [5.422, 9.258, 8.489], [1.712, 4.614, 7.628], [3.032, 2.526, 6.896], [6.487, 8.022, 6.44], [5.645, 2.652, 6.378], [3.824, 6.352, 9.966], [9.346, 2.083, 6.352], [3.34, 6.514, 8.469], [2.411, 8.58, 6.443], [6.914, 4.845, 7.637], [6.834, 9.963, 12.65], [8.411, 7.38, 8.176], [0.451, 9.389, 10.095], [9.364, 10.274, 12.065], [1.236, 2.542, 10.606], [0.404, 7.352, 8.572], [8.251, 6.157, 5.853], [1.647, 2.975, 7.651], [6.047, 0.08, 6.287], [8.054, 6.339, 15.657], [5.942, 1.275, 8.623], [7.283, 3.427, 11.65], [10.173, 9.781, 6.028], [5.888, 10.419, 9.556], [8.738, 3.546, 5.868], [4.965, 10.495, 10.925], [0.667, 8.96, 8.593], [5.23, 9.493, 15.889], [4.408, 8.855, 13.097], [3.108, 5.714, 12.915], [2.063, 4.119, 21.065], [2.124, 4.406, 23.026], [9.122, 4.4, 23.032], [0.373, 0.265, 22.734], [0.378, 6.99, 24.127], [7.433, 7.847, 20.39], [5.728, 9.372, 20.822], [7.376, 5.515, 22.747], [9.03, 0.234, 19.306], [7.376, 0.266, 22.741], [5.627, 5.846, 24.558], [0.357, 2.986, 22.543], [3.874, 1.737, 24.127], [8.923, 1.12, 17.481], [2.123, 0.597, 24.544], [9.446, 7.012, 20.099], [5.621, 3.034, 24.512], [0.24, 9.634, 19.004], [2.133, 8.29, 24.49], [3.892, 8.239, 22.539], [0.369, 1.738, 24.126], [2.378, 4.264, 16.641], [3.883, 6.992, 24.126], [8.495, 10.204, 15.179], [9.128, 8.287, 24.504], [5.474, 6.855, 20.587], [2.129, 5.85, 24.55], [2.116, 3.036, 24.493], [5.628, 9.652, 23.022], [0.517, 8.23, 20.397], [9.124, 0.592, 24.552], [3.877, 0.266, 22.732], [5.633, 8.288, 24.502], [7.575, 3.04, 20.375], [0.753, 7.758, 15.931], [5.627, 4.401, 23.035], [4.604, 6.492, 17.973], [3.582, 2.95, 20.399], [0.678, 4.629, 18.991], [5.568, 5.292, 19.21], [5.619, 0.591, 24.55], [2.244, 9.398, 20.899], [8.866, 3.472, 18.691], [7.372, 1.738, 24.134], [1.802, 1.972, 19.696], [9.124, 9.651, 23.025], [4.176, 9.212, 18.67], [9.131, 5.844, 24.556], [3.882, 2.987, 22.546], [1.93, 7.636, 14.415], [3.88, 5.514, 22.742], [4.53, 7.496, 16.272], [2.587, 7.358, 16.876], [6.402, 3.516, 18.567], [7.406, 6.174, 19.157], [9.115, 3.035, 24.51], [7.37, 2.985, 22.549], [2.126, 9.656, 23.019], [8.961, 9.341, 20.889], [0.374, 5.512, 22.741], [3.863, 8.126, 20.389], [7.171, 1.151, 19.825], [0.354, 3.21, 20.385], [9.089, 4.329, 20.945], [3.671, 4.421, 19.084], [2.186, 7.063, 19.806], [2.243, 5.667, 18.081], [5.662, 3.961, 20.892], [0.372, 8.237, 22.541], [7.38, 6.992, 24.134], [9.362, 5.523, 18.6], [7.382, 8.236, 22.544], [2.795, 7.787, 12.69], [1.366, 2.295, 15.081], [3.374, 1.606, 16.58], [4.26, 1.314, 19.503], [7.647, 2.681, 17.221], [2.272, 0.201, 18.26], [5.042, 1.257, 15.466], [9.467, 1.7, 20.523], [7.228, 9.484, 16.42], [5.68, 4.447, 14.398], [7.374, 9.241, 18.606], [4.857, 0.888, 13.549], [6.023, 3.745, 12.606], [8.391, 5.199, 16.804], [6.55, 2.83, 15.513], [5.684, 0.04, 19.114], [1.308, 9.41, 12.599], [4.724, 6.015, 15.114], [9.384, 7.205, 15.324], [6.266, 0.86, 17.186], [0.309, 6.604, 17.606], [0.037, 0.476, 14.614], [6.928, 7.466, 16.275]]}, "structure_after_r2SCAN": {"cell_angstrom": [10.5, 10.5, 30.0], "elements": "O O O O O O Si Si Si O O O Si O Si Si Si Si O O O O O Si O O O Si O O Si O O O Si O O O Si O O Si O O O O O Si Si O Si O O O O O Si O O Si O Si O Si Si Si O O Si O O O O Hf Hf O Hf Hf O O Hf O O O Hf O O O O O O O Hf O Hf O O O O O Hf Hf O O O Hf Hf Hf O Hf O Hf O O O Hf O Hf O O O O O Hf O O O O O Hf O O Hf O Hf O O O Hf O O Hf Hf O Sn O O O Sn La Sn O Sn Sn O O O O O Sn O O O O O La O", "tags": "11001100000011010001100001110101101101101100000100001011100001010101011112222112122221212122212121222122211211112112121221211112221211111111221211111111111111111111111", "positions_angstrom": [[1.257, 10.545, 15.645], [2.871, 5.176, 10.419], [2.245, 6.961, 6.228], [9.739, 0.756, 5.442], [0.768, 1.238, 11.433], [7.382, 10.218, 10.172], [4.377, 3.445, 7.01], [8.325, 4.834, 6.79], [2.793, 5.748, 7.157], [3.972, 4.904, 6.378], [1.731, 2.239, 9.08], [9.006, 8.667, 5.77], [5.149, 10.316, 12.549], [3.621, 7.693, 10.851], [6.05, 4.673, 9.018], [7.829, 0.218, 11.661], [5.438, 9.182, 6.846], [8.047, 7.608, 6.567], [8.058, 1.578, 7.213], [2.217, 3.212, 11.742], [0.723, 5.325, 12.103], [2.16, 9.079, 7.979], [0.265, 2.458, 7.018], [9.608, 6.411, 8.801], [4.755, 3.789, 8.57], [7.056, 3.841, 10.009], [7.709, 6.297, 14.077], [0.4, 10.148, 11.492], [3.973, 8.956, 6.171], [8.745, 4.179, 12.1], [6.451, 1.424, 7.09], [7.67, 1.85, 11.72], [4.485, 3.811, 14.482], [10.213, 9.863, 7.649], [9.96, 4.801, 11.245], [10.504, 3.566, 10.342], [1.187, 9.284, 5.571], [5.454, 5.952, 9.831], [2.294, 4.847, 11.886], [9.506, 5.06, 7.903], [9.416, 6.027, 10.344], [3.107, 3.702, 15.419], [5.422, 9.258, 8.489], [1.712, 4.614, 7.628], [3.032, 2.526, 6.896], [6.487, 8.022, 6.44], [5.645, 2.652, 6.378], [3.864, 6.365, 9.956], [9.346, 2.083, 6.352], [3.34, 6.514, 8.469], [2.411, 8.58, 6.443], [6.914, 4.845, 7.637], [6.762, 10.032, 12.696], [8.411, 7.38, 8.176], [0.461, 9.494, 10.056], [9.344, 10.233, 12.029], [1.247, 2.547, 10.6], [0.404, 7.352, 8.572], [8.251, 6.157, 5.853], [1.647, 2.975, 7.651], [6.047, 0.08, 6.287], [8.316, 7.177, 15.286], [5.942, 1.275, 8.623], [7.379, 3.452, 11.55], [10.173, 9.781, 6.028], [5.87, 10.419, 9.558], [8.738, 3.546, 5.868], [4.91, 10.473, 10.908], [0.667, 8.96, 8.593], [5.594, 10.29, 15.525], [4.3, 9.104, 13.318], [3.169, 5.744, 12.871], [2.542, 4.861, 20.601], [2.613, 5.146, 22.554], [9.61, 5.14, 22.56], [0.862, 1.004, 22.262], [0.867, 7.729, 23.655], [7.908, 8.579, 19.926], [6.235, 10.119, 20.384], [7.865, 6.255, 22.275], [9.535, 0.972, 18.828], [7.865, 1.006, 22.269], [6.116, 6.586, 24.086], [0.846, 3.726, 22.071], [4.363, 2.476, 23.655], [9.49, 1.853, 16.957], [2.612, 1.336, 24.072], [9.889, 7.748, 19.694], [6.11, 3.774, 24.039], [0.711, 10.347, 18.497], [2.622, 9.029, 24.018], [4.381, 8.978, 22.066], [0.858, 2.478, 23.654], [2.907, 5.064, 16.247], [4.372, 7.731, 23.654], [8.492, 11.273, 14.716], [9.617, 9.026, 24.032], [5.894, 7.616, 20.032], [2.618, 6.589, 24.078], [2.605, 3.776, 24.021], [6.117, 10.391, 22.55], [0.977, 8.958, 19.913], [9.613, 1.331, 24.08], [4.366, 1.006, 22.26], [6.122, 9.028, 24.03], [8.006, 3.849, 19.887], [0.98, 8.567, 15.575], [6.116, 5.14, 22.562], [4.94, 7.176, 17.325], [4.086, 3.734, 19.922], [1.139, 5.386, 18.494], [5.974, 6.089, 18.627], [6.108, 1.331, 24.078], [2.684, 10.154, 20.429], [9.237, 4.209, 18.173], [7.861, 2.477, 23.662], [2.319, 2.77, 19.147], [9.612, 10.39, 22.553], [4.67, 9.965, 18.262], [9.62, 6.584, 24.084], [4.371, 3.727, 22.073], [1.699, 7.485, 14.181], [4.369, 6.253, 22.27], [4.863, 8.297, 15.614], [2.964, 8.319, 16.367], [6.777, 4.272, 18.059], [7.858, 6.896, 18.746], [9.604, 3.774, 24.038], [7.859, 3.724, 22.077], [2.615, 10.395, 22.546], [9.454, 10.101, 20.413], [0.863, 6.252, 22.269], [4.315, 8.889, 19.942], [7.681, 1.943, 19.323], [0.869, 3.95, 19.887], [9.575, 5.065, 20.44], [4.104, 5.252, 18.668], [2.663, 7.825, 19.349], [2.716, 6.51, 17.583], [6.14, 4.744, 20.405], [0.861, 8.977, 22.069], [7.869, 7.731, 23.661], [9.798, 6.259, 18.173], [7.871, 8.975, 22.072], [2.833, 7.826, 12.651], [1.73, 3.155, 14.815], [3.781, 2.342, 16.235], [4.758, 2.047, 19.154], [8.01, 3.254, 16.826], [2.76, 0.906, 17.828], [5.425, 1.936, 15.054], [10.015, 2.427, 20.002], [7.606, 10.149, 15.965], [6.046, 5.136, 14.041], [7.867, 9.973, 18.139], [4.853, 1.237, 13.286], [6.18, 4.056, 12.431], [8.849, 6.117, 16.387], [6.961, 3.504, 15.11], [6.168, 0.794, 18.705], [1.435, 9.417, 12.456], [5.007, 6.732, 14.503], [9.447, 8.362, 15.123], [6.69, 1.585, 16.826], [0.731, 7.467, 17.261], [0.199, 1.525, 14.414], [7.064, 8.176, 15.864]]}, "run_times": ["melt and quench of 2 cells with the learned potential PET-MAD, 64 runs (167 atoms): 2,199 to 6,487 s each on 4 vCPUs (AMD EPYC, Intel Xeon).", "r²SCAN relaxation, 127 runs (167 atoms): 126 to 1,233 s each on 16 vCPUs (AMD EPYC, Intel Xeon).", "HSE06 single point, 4 runs (167 atoms): 661 to 1,401 s each on 16 vCPUs (AMD EPYC, Intel Xeon)."]}